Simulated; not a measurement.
{"formula": "FeSbF4", "space_group": "C2/m", "property": "phonon spectrum", "method": {"name": "harmonic phonons by finite displacements in r²SCAN+U", "program": "Our DFT code for the forces and phonopy 4.13 for the interpolation, with our own scripts for the force constants and sums", "known_error": "In our tests of r²SCAN, 11 of 136 crystals with a measured structure had an imaginary mode, and in 7 crystals whose lowest mode was at 20i to 73i cm⁻¹, VASP's lay within 9 cm⁻¹ of it."}, "notes": ["The force constants are from frozen waves at 6 distinct wavevectors, on a superlattice that is at least 9 Å across.", "The zone's boundary is listed only where a wave doubles the cell.", "The dispersion's lines are in the reciprocal axes of the conventional cell, and run from Γ up to the wave that doubles the primitive cell. A point with * is interpolated, which is least sure for the lowest branches, and can make a real mode imaginary. On a superlattice under 10 Å across, a low mode with * can be off by half or more, as one was in our test of HfVGe. Without the LO–TO splitting, its longitudinal modes may be too low at ζ = 0, and any interpolated point is less sure.", "A negative frequency is an imaginary one.", "Wavevectors q are in the reciprocal axes of the conventional cell.", "The values leave out spin–orbit coupling.", "The remaining notes are on the crystal's structure and ground state.", "In our tests on five chlorides and bromides, the gap in r²SCAN with a U was up to 1.5 eV too narrow. We have tested no fluoride, whose gap may be several eV too narrow.", "r²SCAN+U can choose the wrong magnetic order, or give one to a crystal that really has none."], "caution": "Some of these results are doubtful; see the notes after them.", "structure": {"cell": {"a": 14.043, "b": 4.568, "c": 7.25, "beta": 118.93}, "sites": [["Fe", "4i", 0.1068, 0, 0.2314], ["Sb", "4i", 0.2135, 0, 0.84], ["F", "4i", 0.0529, 0, 0.8972], ["F", "4i", 0.1141, 0, 0.5207], ["F", "4i", 0.2573, 0, 0.3095], ["F", "4i", 0.353, 0, 0.8096]], "relaxed_in": "r²SCAN+U (U = 2.5 eV on Fe)", "starting_structure": "a calculated one from the Alexandria database"}, "values": {"has_imaginary_modes": true, "most_imaginary_frequency_cm-1": -89, "most_imaginary_at": "q = (0, 0, 1/2)", "highest_frequency_cm-1": 515, "optical_frequencies_at_gamma_cm-1": [-81, -75, -21, 36, 71, 80, 105, 108, 124, 126, 127, 129, 147, 149, 150, 170, 173, 189, 194, 245, 270, 272, 274, 276, 285, 320, 339, 352, 397, 453, 480, 487, 504], "frequencies_at_zone_boundary_cm-1": {"q = (0, 0, 1/2)": [-89, -76, -71, -14, 30, 31, 37, 61, 67, 71, 110, 126, 127, 129, 141, 148, 149, 149, 153, 188, 201, 208, 210, 259, 270, 276, 281, 283, 331, 331, 376, 376, 459, 476, 477, 506], "q = (1, 0, 0)": [-82, -73, -34, 18, 39, 51, 67, 78, 91, 93, 112, 116, 117, 118, 128, 139, 148, 152, 154, 178, 182, 204, 236, 259, 269, 275, 278, 279, 348, 357, 385, 396, 450, 462, 483, 512], "q = (1, 0, 1/2)": [-79, -76, -43, -21, 25, 46, 66, 69, 75, 87, 98, 110, 114, 130, 136, 142, 146, 153, 154, 159, 198, 207, 216, 255, 272, 275, 283, 287, 327, 352, 384, 399, 453, 470, 494, 499], "q = (1/2, 1/2, 1/2)": [-38, 30, 34, 55, 60, 64, 78, 93, 95, 96, 105, 112, 122, 129, 134, 139, 161, 170, 173, 184, 201, 224, 228, 250, 250, 256, 285, 285, 346, 354, 384, 394, 451, 455, 484, 495], "q = (1/2, 1/2, 0)": [-33, 20, 40, 45, 61, 66, 78, 87, 97, 97, 103, 105, 119, 130, 134, 142, 165, 172, 181, 187, 191, 230, 230, 236, 248, 274, 279, 283, 350, 356, 387, 395, 448, 451, 482, 498]}, "dispersion_cm-1": {"(ζ, 0, 0)": {"ζ = 0": [-81, -75, -21, 0, 0, 0, 36, 71, 80, 105, 108, 124, 127, 127, 129, 147, 149, 150, 170, 173, 189, 194, 245, 270, 272, 274, 276, 285, 320, 339, 352, 397, 453, 480, 487, 504], "ζ = 1/2*": [-82, -73, -30, 15, 28, 37, 40, 83, 85, 94, 113, 117, 119, 131, 132, 141, 148, 148, 164, 174, 184, 200, 242, 266, 269, 274, 276, 284, 332, 346, 370, 395, 452, 477, 485, 505], "ζ = 7/12*": [-82, -73, -31, 16, 34, 38, 47, 81, 86, 96, 113, 115, 117, 129, 134, 138, 149, 149, 163, 175, 184, 201, 241, 265, 269, 274, 276, 283, 335, 350, 373, 395, 452, 474, 485, 507], "ζ = 1": [-82, -73, -34, 18, 39, 51, 67, 78, 91, 93, 112, 116, 117, 118, 128, 139, 148, 152, 154, 178, 182, 204, 236, 259, 269, 275, 278, 279, 348, 357, 385, 396, 450, 462, 483, 512]}, "(0, ζ, 0)": {"ζ = 0": [-81, -75, -21, 0, 0, 0, 36, 71, 80, 105, 108, 124, 127, 127, 129, 147, 149, 150, 170, 173, 189, 194, 245, 270, 272, 274, 276, 285, 320, 339, 352, 397, 453, 480, 487, 504], "ζ = 1/2*": [-36, -12, 44, 55, 59, 68, 79, 91, 92, 99, 100, 108, 109, 131, 134, 153, 168, 171, 173, 187, 187, 230, 231, 236, 248, 274, 278, 283, 353, 358, 379, 399, 448, 452, 482, 498], "ζ = 1": [-82, -73, -34, 18, 39, 51, 67, 78, 91, 93, 112, 116, 117, 118, 128, 139, 148, 152, 154, 178, 182, 204, 236, 259, 269, 275, 278, 279, 348, 357, 385, 396, 450, 462, 483, 512]}, "(0, 0, ζ)": {"ζ = 0": [-81, -75, -21, 0, 0, 0, 36, 71, 80, 105, 108, 124, 127, 127, 129, 147, 149, 150, 170, 173, 189, 194, 245, 270, 272, 274, 276, 285, 320, 339, 352, 397, 453, 480, 487, 504], "ζ = 1/4*": [-86, -72, -11, -8, 24, 33, 34, 66, 71, 88, 97, 118, 126, 129, 134, 147, 147, 154, 161, 180, 185, 205, 236, 265, 270, 274, 277, 286, 331, 340, 358, 386, 455, 477, 487, 500], "ζ = 1/2": [-89, -76, -71, -14, 30, 31, 37, 61, 67, 71, 110, 126, 127, 129, 141, 148, 149, 149, 153, 188, 201, 208, 210, 259, 270, 276, 281, 283, 331, 331, 376, 376, 459, 476, 477, 506]}}, "density_of_states": {"bin_width_cm-1": 40, "percent_of_modes": [5, 10, 14, 14, 10, 5, 10, 4, 6, 6, 0, 6, 5], "percent_imaginary": 5.9}, "mean_frequency_cm-1": null, "zero_point_energy_meV_per_atom": null, "vibrational_entropy_J_per_K_mol_atoms": null, "isochoric_heat_capacity_J_per_K_mol_atoms": null}, "ground_state": {"method": "r²SCAN+U", "program": "our DFT code", "energy_above_hull_meV_per_atom": 281, "magnetic_order": "antiferromagnetic"}, "notes_on_the_results": {"notes": ["With so small a gap the electrons are smeared by 0.15 eV, as a metal's are, which can put some of them across it.", "The band gap in r²SCAN+U is too small for Born charges, so the LO–TO splitting is left out near Γ, and the top of each band of modes may be too low. So may the highest frequency, and any gap between the bands may be too wide or not be real.", "There are imaginary modes at 6 of the 6 wavevectors that were calculated. The lowest calculated mode is 89i cm⁻¹ at q = (0, 0, 1/2). It has 76% of its kinetic energy on F and 22% on Fe, and moves the atoms mostly along b. F moves furthest. So the crystal would distort at 0 K, unless zero-point motion prevents it. Heat can make such a structure stable, which harmonic phonons can't show.", "The sums over the modes don't count as values, since they need every mode to be real. With every imaginary mode, which is 5.9% of all, taken as a real one of the same size, the sums over the zone give a mean frequency of 203 cm⁻¹, a zero-point energy of 37.8 meV per atom, and at 298 K an entropy of 34.2 and a heat capacity of 22.4 J/(K·mol of atoms). The lowest gap in the spectrum runs from 287 to 320 cm⁻¹.", "The forces are those of its calculated antiferromagnetic order at 0 K.", "The remaining notes are on the crystal's structure and ground state.", "The crystal's relaxation moved far from the starting structure."]}, "run_times": {"this_property": ["Our DFT code, r²SCAN+U single point, 97 runs (spin-polarised): from 22 s (12 atoms, 360 k-points) to 5.8 min (24 atoms, 180 k-points) on 16 vCPUs, summing to 4.5 h.", "phonopy, phonon spectrum and thermal properties from given force constants (12 atoms): 3 s on 4 vCPUs (Intel Xeon).", "phonopy, phonon density of states from given force constants (12 atoms): 2 s on 4 vCPUs (Intel Xeon).", "phonopy, phonon dispersion from given force constants (12 atoms): 2 s on 4 vCPUs (Intel Xeon).", "Together these used 71 vCPU-hours."]}}